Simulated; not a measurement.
{"formula": "Cu2CrSe4", "space_group": "I-42m", "property": "lattice thermal conductivity", "of": {"temperature_K": 300}, "method": {"name": "the phonons' Boltzmann equation with three-phonon, four-phonon and isotope scattering, and wave-like tunnelling between branches, on forces from r²SCAN+rVV10", "program": "The DFT code, phono3py 4.13 and FourPhonon 1.3, with our own scripts for the force constants", "known_error": "In our test of r²SCAN+rVV10 near 300 K on 14 crystals of layers or chains, and none of molecules, it was typically a factor of 1.4 from the measured value, and mostly too high."}, "notes": ["The crystal is taken as perfectly ordered, and any mixing of its elements on one kind of site, as in a solid solution, would usually lower the conductivity, and greatly if their masses differ widely.", "The conductivity is a mean over directions, for the perfect lattice as it is at 0 K, whether or not that survives to this temperature.", "The force constants were fitted to the forces in 148 randomly displaced supercells, with Born charges found by perturbation theory with r²SCAN.", "Across weak bonds the value is the least sure: in three layered crystals, other random supercells moved it by 11 to 24%, and the ratio of the best direction to the worst by up to 37%.", "The strongest bonds set the cubic forces' share, which says little of a loosely held atom.", "The carriers' medians are weighted by the heat that each mode carries, and that of the free path needn't be the product of the other two. These medians follow whichever modes still carry the heat, so more scattering can raise them.", "The carriers' speed along a direction is only its part that way, and the figures that name no direction are of the mean.", "Branches are counted from the lowest at each wavevector.", "The phonons' mesh has 1,694 wavevectors, and a listed mode's share of the heat is that of all its equivalent wavevectors together. The modes nearest Γ also stand for the longer waves that the mesh misses, so their shares, and those of the lowest frequencies, depend on the mesh.", "Tunnelling between branches is in the conductivity, and is left out of the shares of the heat and of the medians.", "The grains' walls are taken to scatter every phonon. The values by axis within one grain include tunnelling.", "Wavevectors q are in the reciprocal axes of the conventional cell.", "The remaining notes are on the crystal's structure and ground state.", "r²SCAN+rVV10 puts Cu's and Ag's filled d levels too high, so such a compound's gap is typically 0.6 to 1.1 eV too narrow, and can close."], "structure": {"cell": {"a": 5.379, "c": 10.548}, "sites": [["Cu", "4c", 0, 0.5, 0], ["Cr", "2a", 0, 0, 0], ["Se", "8i", 0.2344, 0.2344, 0.132]], "relaxed_in": "r²SCAN+rVV10", "starting_structure": "a guess, made by putting other elements into another crystal's structure, and relaxing or resizing it with learned potentials"}, "values": {"conductivity_W_per_m_K": 4.6, "conductivity_by_axis_W_per_m_K": {"a": 6.2, "b": 6.2, "c": 1.4}, "isotopically_pure_conductivity_W_per_m_K": 4.7, "conductivity_in_100_nm_grains_W_per_m_K": 2.9, "conductivity_by_axis_within_one_100_nm_grain_W_per_m_K": {"a": 4.0, "b": 4.0, "c": 0.74}, "frequency_below_which_heat_is_carried_in_100_nm_grains_cm-1": {"50%": 50, "90%": 123}, "percent_of_heat_by_the_lowest_three_branches_in_100_nm_grains": 64, "lattice_thermal_diffusivity_mm2_per_s": 2.6, "isochoric_heat_capacity_MJ_per_m3_K": 1.76, "heat_carriers": {"median_free_path_nm": 45, "median_speed_km_per_s": 1.9, "median_lifetime_ps": 22, "percent_of_heat_capacity_that_carries_half_the_heat": 1.6}, "heat_carriers_along_the_best_direction": {"median_speed_km_per_s": 1.4, "median_lifetime_ps": 21, "percent_of_heat_capacity_that_carries_half_the_heat": 1.1}, "heat_carriers_along_the_worst_direction": {"median_speed_km_per_s": 1.1, "median_lifetime_ps": 39, "percent_of_heat_capacity_that_carries_half_the_heat": 0.25}, "frequency_below_which_heat_is_carried_cm-1": {"50%": 43, "90%": 98}, "percent_of_heat_by_frequency_cm-1": {"0 to 20": 11, "20 to 40": 36, "40 to 60": 26, "60 to 80": 9, "80 to 100": 8, "100 to 120": 1, "120 to 140": 4, "over 140": 3}, "percent_of_heat_by_branch": {"1": 14, "2": 26, "3": 34, "4": 7, "5": 3, "6": 8, "7 to 21": 8}, "modes_that_carry_the_most_heat": [{"branch": 3, "at": "q = (1/11, 0, 0)", "equivalent_wavevectors": 4, "frequency_cm-1": 23, "speed_km_per_s": 4.0, "lifetime_ps": 72, "percent_of_heat": 3.4}, {"branch": 3, "at": "q = (1/11, 0, 1/7)", "equivalent_wavevectors": 8, "frequency_cm-1": 25, "speed_km_per_s": 3.8, "lifetime_ps": 52, "percent_of_heat": 3.4}, {"branch": 2, "at": "q = (1/11, 0, 0)", "equivalent_wavevectors": 4, "frequency_cm-1": 11, "speed_km_per_s": 1.9, "lifetime_ps": 280, "percent_of_heat": 2.9}, {"branch": 3, "at": "q = (1/11, 1/11, 1/7)", "equivalent_wavevectors": 8, "frequency_cm-1": 31, "speed_km_per_s": 3.4, "lifetime_ps": 54, "percent_of_heat": 2.6}, {"branch": 3, "at": "q = (1/11, 1/11, 0)", "equivalent_wavevectors": 4, "frequency_cm-1": 30, "speed_km_per_s": 3.6, "lifetime_ps": 73, "percent_of_heat": 2.2}, {"branch": 3, "at": "q = (2/11, 1/11, 1/7)", "equivalent_wavevectors": 16, "frequency_cm-1": 48, "speed_km_per_s": 3.3, "lifetime_ps": 29, "percent_of_heat": 2.2}, {"branch": 3, "at": "q = (0, 0, 1/7)", "equivalent_wavevectors": 2, "frequency_cm-1": 11, "speed_km_per_s": 2.5, "lifetime_ps": 250, "percent_of_heat": 1.6}, {"branch": 3, "at": "q = (2/11, 1/11, 2/7)", "equivalent_wavevectors": 16, "frequency_cm-1": 50, "speed_km_per_s": 3.1, "lifetime_ps": 23, "percent_of_heat": 1.4}], "heat_capacity_weighted_anharmonic_linewidth_percent_of_frequency": 1.3, "cubic_forces_at_classical_thermal_displacements_percent_of_harmonic": 19, "four_phonon_percent_of_heat_carrying_phonons_scattering": 11, "tunnelling_percent_of_conductivity": 2}, "ground_state": {"method": "r²SCAN+rVV10", "program": "dft", "energy_above_hull_meV_per_atom": 144, "magnetic_order": "none"}, "notes_on_the_results": {"notes": ["The conductivity would be 14% higher without four-phonon scattering, and 4% lower in the relaxation-time approximation.", "Our own correction for the longest sound waves, which phono3py's mesh samples poorly, gives 9% of the conductivity.", "By the fitted force constants, the lowest optical mode at Γ is 72 cm⁻¹, with 69% of its kinetic energy on Se and 30% on Cu; and the lowest mode of the waves that double the cell, at the zone-boundary point q = (0, 0, 1), is 32 cm⁻¹, moving the atoms mostly perpendicular to c, with 63% of its kinetic energy on Se, 27% on Cu and 10% on Cr. Under 40 cm⁻¹ the fit can be off by tens of cm⁻¹, and can hide a weak instability. A mode can be low because its atoms are heavy, so these shares needn't show which atom is held most loosely.", "A separate calculation of its harmonic spectrum, by frozen waves, found no imaginary mode at its own wavevectors."]}, "run_times": {"this_property": ["Drawing of randomly displaced supercells: 1 s on 4 vCPUs (AMD EPYC).", "r²SCAN+rVV10 single point, 152 runs: from 9 s (21 atoms, 32 k-points) to 74 s (35 atoms, 72 k-points) on 16 vCPUs, summing to 61 min.", "r²SCAN DFPT permittivity and Born charges with their ground state (7 atoms, 245 k-points, further k-points of its own for the field's response): 36 s on 16 vCPUs (AMD EPYC).", "phono3py and FourPhonon, phonon Boltzmann transport with three-phonon scattering and randomly sampled four-phonon processes, after a fit of force constants to given forces (7 atoms, 1,694 three-phonon q-points): 4.3 min on 16 vCPUs (AMD EPYC).", "Together these used 18 vCPU-hours."]}}